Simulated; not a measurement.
{"formula": "CuAsO4", "space_group": "C2/c", "property": "effective masses", "method": {"name": "r²SCAN without spin–orbit coupling or phonons, as the bare bands' conductivity masses, averaged over each edge's carriers at 300 K", "program": "The DFT code and BoltzTraP2 26.3.1"}, "notes": ["A carrier's mass is the harmonic mean over directions.", "The distance to the next band is the least at one k-point, among the states within 0.1 eV of the edge.", "Coordinates of k are in the reciprocal axes of the conventional cell.", "The remaining notes are on the crystal's structure and ground state.", "In our tests on oxides and fluorides of Cu or Ag that is beyond divalent, the gap in r²SCAN was typically 45 to 65% narrower than HSE06's, which may itself be too wide."], "caution": "Some of these results are doubtful; see the notes after them.", "structure": {"cell": {"a": 7.701, "b": 5.89, "c": 7.19, "beta": 96.91}, "sites": [["Cu", "4c", 0.25, 0.25, 0], ["As", "4e", 0, 0.0642, 0.25], ["O", "8f", 0.0277, 0.229, 0.061], ["O", "8f", 0.1932, 0.0771, 0.7918]], "relaxed_in": "r²SCAN", "starting_structure": "a calculated one, made by putting other elements into a structure from the Materials Project or the Crystallography Open Database and relaxing it with the learned potential PET-OMat"}, "values": {"electron_mass_mₑ": 4.6, "electron_masses_by_direction_mₑ": {"at 4° from [10−1]": 3.7, "along b": 4.2, "at 8° from [101]": 6.8}, "electron_density_of_states_mass_mₑ": 6.0, "effective_density_of_conduction_states_at_300_K_per_cm3": 3.7e+20, "conduction_bottom_at": "near k = (0.95, 0, −0.12)", "distance_to_the_next_conduction_band_eV": 0.08, "hole_mass_mₑ": 4.2, "hole_masses_by_direction_mₑ": {"along b": 3.0, "at 19° from a": 3.4, "at 19° from the normal to the ab plane": 11}, "hole_density_of_states_mass_mₑ": 5.5, "effective_density_of_valence_states_at_300_K_per_cm3": 3.2e+20, "valence_top_at": "near k = (0.95, 0, −0.12)", "distance_to_the_next_valence_band_eV": 0.0}, "ground_state": {"method": "r²SCAN", "program": "dft", "energy_above_hull_meV_per_atom": 57, "magnetic_order": "none"}, "notes_on_the_results": {"notes": ["HSE06 puts the conduction bottom at zone-boundary point k = (1, 0, 0), so the electrons' masses may differ from these.", "HSE06 puts the valence top at zone-boundary point k = (1, 0, 0), so the holes' masses may differ from these.", "The gap of these bands, 1.30 eV, is well under HSE06's with spin–orbit coupling, 2.69, but HSE06 can overstate the gaps of such compounds, so either may be the nearer."], "on_the_method": {"known_error": "We have no test on bands as narrow as its electrons' and holes', whose masses depend strongly on the functional, and whose real carriers often hop as small polarons."}}, "run_times": {"this_property": ["r²SCAN single point with band energies, 5 runs (12 atoms, 64 k-points): from 6 s (bands at 101 k-points) to 14 s (bands at 320 k-points) on 16 vCPUs (AMD EPYC), summing to 50 s.", "r²SCAN single point with band energies (12 atoms, 64 k-points, bands at 1 k-point): 12 s on 4 vCPUs (Intel Xeon).", "BoltzTraP2, band interpolation and Boltzmann transport (12 atoms, 6 bands, 515 irreducible k-points): 7 s on 4 vCPUs (AMD EPYC).", "Together these used 15 vCPU-minutes."]}}